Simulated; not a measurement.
{"formula": "CuCl", "space_group": "F-43m", "property": "the elastic constants, and the bulk, shear and Young's moduli", "method": {"name": "small strains, starting from the crystal as relaxed in r²SCAN", "program": "VASP 6.6.1", "run_in": "r²SCAN", "as_run": ["VASP strained the relaxed crystal, in r²SCAN."], "in_general": "The cell is strained slightly along each independent direction, its atoms are relaxed, and the elastic constants are read from the stresses, in the ground state's own method and magnetic order. The moduli are Hill's means for a dense polycrystal at 0 K. They say how a perfect crystal gives at first, and nothing of when it yields or breaks. Our DFT code, VASP or ABINIT gives the forces and stresses, and our own scripts fit the constants to them. Outside our DFT code they also relax the atoms, and they correct VASP's stress for its cutoff."}, "notes": ["VASP strained the relaxed crystal, in r²SCAN."], "values": {"bulk_modulus_in_GPa": 58, "shear_modulus_in_GPa": 9, "Young's_modulus_in_GPa": 25}, "structure": {"cell": {"a": 5.351}, "sites": [["Cu", "4a", 0, 0, 0], ["Cl", "4c", 0.25, 0.25, 0.25]], "relaxed_in": "r²SCAN", "starting_structure": "a measured one from the Crystallography Open Database"}, "notes_on_the_results": {"notes": ["Elastic constants in GPa (atoms relaxed under strains of about 1%): C₁₁ = 65.0, C₁₂ = 53.9, C₄₄ = 12.0.", "A polycrystal, by Hill's mean: bulk modulus 57.6 GPa, shear modulus 8.8 GPa, Young's modulus 25.1 GPa, Poisson's ratio 0.43."]}, "run_times": {"this_calculation": ["The learned potential PET-OMat, finite-difference Hessian to precondition DFT's relaxation, 3 runs (2 atoms): 1 to 11 s each on 4 vCPUs (AMD EPYC), summing to 22 s.", "VASP, r²SCAN relaxation in a fixed cell for the elastic constants, 2 runs (2 atoms, 11×11×11 k-mesh, 2 steps): 46 to 51 s each on 16 vCPUs (AMD EPYC).", "VASP, r²SCAN relaxation in a fixed cell for the elastic constants (2 atoms, 11×11×11 k-mesh, 1 step): 21 s on 4 vCPUs (AMD EPYC).", "Together these used 29 vCPU-minutes."]}}